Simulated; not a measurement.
{"formula": "La6SiSb2S3", "space_group": "C2/m", "property": "optical response and colour of a metal", "method": {"name": "r²SCAN+rVV10", "program": "dft", "known_error": "In our tests on 21 metals, its reflectance near 633 nm missed the measured one by 4 percentage points in the median, but by 19 to 28 in copper, TiN and AuAl₂, and in an earlier test by 38 in VN."}, "notes": ["The spectrum is that of independent particles, without local fields or spin–orbit coupling. The free electrons' damping isn't calculated, but taken as 0.1 eV. The transitions between bands are smeared by 0.1 eV, and their lifetimes, which would smooth peaks and dips, are left out.", "A reflectance is a flat surface's at normal incidence, and the colour is that of its mirror reflection in daylight. They and ε are means over polarisations. The film is free-standing and has that mean ε, and the sunlight is AM1.5G. The sphere is far smaller than the wavelength, and a value for a range is a mean over photon energy.", "r²SCAN+rVV10 misplaces the f levels of La, so the transitions from or to them are unreliable.", "The lowest plasmon is taken as the first energy at which ε₁ rises through zero with an ε₂ under 2, or under 5 if that zero is sharp. The strongest peak of energy loss can lie far higher. Over 8 eV ε₁ often grazes zero, so the plasmon can be many eV wide, and another zero could have counted. Its energy hasn't been tested against measurement."], "values": {"unscreened_plasma_energy_of_free_electrons_eV": 3.29, "least_unscreened_plasma_energy_over_polarisations_eV": 3.11, "polarisation_of_plasmon_and_onset": "none, as they are those of the mean ε", "lowest_plasmon_eV": 11.52, "interband_onset_eV": null, "reflectance_percent": {"450 nm": 33, "550 nm": 30, "633 nm": 29, "650 nm": 28}, "permittivity_at_633_nm": {"ε1": 6.5, "ε2": 6.2}, "interband_ε2": {"0.5 eV": 5.9, "0.75 eV": 3.1, "1 eV": 3.8, "1.25 eV": 5.7, "1.5 eV": 6.8, "2 eV": 6.2, "3 eV": 7.9, "5 eV": 7.0}, "colour_CIELAB": {"L*": 62, "a*": -1, "b*": -3, "C*": 3}, "sunlight_absorbed_by_an_opaque_piece_percent": 65, "daylight_through_a_10_nm_film_percent": 49, "width_of_hyperbolic_range_eV": 0.0, "absorption_of_a_small_sphere_in_water_um2_per_um3": {"400 to 700 nm": 13, "700 to 1350 nm": 9.5}, "mean_interband_ε2_from_800_to_2500_nm": 4.7}, "structure": {"cell": {"a": 18.92, "b": 4.377, "c": 8.692, "beta": 102.17}, "sites": [["La", "4i", 0.1643, 0, 0.0696], ["La", "4i", 0.1609, 0, 0.5945], ["La", "4i", 0.5036, 0, 0.7568], ["Si", "2a", 0, 0, 0], ["Sb", "4i", 0.3324, 0, 0.6649], ["S", "2c", 0, 0, 0.5], ["S", "4i", 0.3325, 0, 0.166]], "relaxed_in": "r²SCAN+rVV10", "starting_structure": "a guess, made by putting other elements into a known structure and scaling its cell"}, "ground_state": {"method": "r²SCAN+rVV10", "program": "dft", "energy_above_hull_meV_per_atom": 56, "magnetic_order": "none"}, "notes_on_the_results": {"notes": ["The free electrons' plasma energy is 3.29 eV (3.4 along b, 3.4 at 16° from a and 3.1 at 28° from c). The mean ε₁ first rises through zero at 0.97 eV, but with an ε₂ of 4.7 that is too damped to count as a plasmon. With such a loss a zero counts only if its width is under a fifth of its energy, and this one's width is 0.33 eV. The lowest zero that is sharp, or has little loss, is the plasmon at 11.52 eV.", "Up to 8 eV, the mean ε₂ of the transitions between bands has a local peak of 8.4 at 2.8 eV. It is already over 1 at 0.3 eV, the lowest energy that is looked at, so no onset is given. A clear window, in which it stays under 1 just above the plasmon, is looked for only where the plasmon lies under 5 eV.", "Between 0.5 and 5 eV, a small sphere of it in water absorbs with its most prominent peak at 0.89 eV, where its cross-section for each volume is 21 μm² per μm³ and ε is −3.7 + 3.3i for the polarisation that absorbs most. By 5 eV that cross-section has risen further, to 42. The sphere's plasmon needs ε₁ near −3.5 and a small ε₂.", "From 6.34 eV to 7.12 eV, ε₁ is negative for one polarisation and positive for another, and that is the widest of several such stretches. But to count as hyperbolic it has to be larger in size than ε₂ in both, and no such range is 0.05 eV wide. Within that stretch it comes nearest at 6.55 eV, where ε is −0.67 + 6.6i along b and 0.62 + 6.1i at 37° from c."]}, "run_times": {"this_property": ["r²SCAN+rVV10 single point with independent-particle optics (12 atoms, 200 k-points, 100-point k-mesh for the optics, 228 bands, k·p interpolation between the k-points): 1.7 min on 16 vCPUs (AMD EPYC)."]}}